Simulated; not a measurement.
{"material": "amorphous SiO₂/largely crystalline HfO₂ with an oxide layer of 75% Mo and 25% Ba", "family": "dipole layers between amorphous silica and largely crystalline hafnia", "design": {"dopant": "Mo", "codopant": "Ba", "share": 25}, "added_cations_1e14_per_cm2": {"Ba": 1.81, "Mo": 5.44}, "method": "Learned potentials made this structure. NEP89 quenched the two films, and PET-MAD relaxed them, and then, with every mass set to 25 u, melted the middle of the stack at 5000 K, held it at 3200 K for 4.5 ps, cooled it to 1400 K in 9 ps and then to 100 K, and relaxed it. r²SCAN at 500 eV (PAW, Γ point, dipole correction) then relaxed it for up to 12 steps, towards 0.12 eV/Å. Atoms tagged 0 stayed where the potentials put them, and those tagged 2 moved as one body. The undoped stacks' and crystalline oxides' values were calculated beforehand in the DFT code, with the same PAW files. A threshold shift is the vacuum step of a blank, which is the same stack with a layer of HfO₂, less this stack's.", "check_against_measurements": "This method missed its check: for six elements, differences between mean shifts were 0.32 V off, where 0.25 was allowed and predicting no change gives 0.44. That supports a large change's direction, and not its size. The other quantities are unchecked. No measured shift was compared for Ba. No measured shift was compared for Mo.", "limits": "There is no silicon channel, gate metal or fixed charge, and the layer was put at the interface by hand. The potentials have no explicit long-range electrostatics. PET-MAD's energies favour large dipoles more than r²SCAN's do, so it probably exaggerates differences between layers. The slab's free faces can set its gap. The melt's height is fixed by an assumed volume for each oxide, which the added thickness mostly repeats.", "note": "This is one small glass. Its step scatters from glass to glass by 0.6 to 1.2 V, depending on the layer, so only the mean of many is a prediction. A state's shares are as the DFT code divides it among the atoms, and another division would give other shares.", "zero_of_the_shifts": "The blank only adds HfO₂ to HfO₂, which should shift nothing, yet its vacuum step lies 0.26 ± 0.05 V from that of the stack with no layer, for an unknown cause. So the zero of these shifts is unsure by about that much, and those from the blank were mostly more negative than the measured ones.", "threshold_shift_of_all_cells_V": {"mean": -0.727, "standard_error": 0.089, "cells": 125, "mean_from_the_stack_with_no_layer": -0.458}, "r2SCAN": {"vacuum_step_hafnia_less_silica_eV": -2.95, "slab_gap_eV": 0.975, "highest_filled_state_shares": {"O": 0.94, "Si": 0.04, "Hf": 0.0, "Mo": 0.01, "Ba": 0.01}, "lowest_empty_state_shares": {"O": 0.34, "Si": 0.0, "Hf": 0.06, "Mo": 0.6, "Ba": 0.0}, "threshold_shift_V": 1.089, "largest_force_left_eV_per_angstrom": 0.09, "dopants": {"Ba": {"effective_coordination_number": 4.72, "oxygen_bond_angstrom": 2.693, "share_of_its_oxygens_on_Si": 0.8, "share_of_its_oxygens_on_Hf": 0.2}, "Mo": {"effective_coordination_number": 4.2, "oxygen_bond_angstrom": 1.803, "share_of_its_oxygens_on_Si": 0.21, "share_of_its_oxygens_on_Hf": 0.54}}, "Si_O_Si_bridges": 42, "oxygens_on_one_Si": 12, "O_O_bonds": 0}, "structure_from_the_learned_potentials": {"cell_angstrom": [10.5, 10.5, 31.0], "elements": "O O O O Si O Si O O O O O Si O O Si Si Si O Si Si O O O Si O Si O O Si O O O Si O O O O O Si Si O O Si O O O O O Si Si O O O O O O Si Si O Si O O O Si Si O O Si O O Si O Hf Hf O O O O O O O O O O O O Hf O O Hf Hf O O O Hf Hf O O Hf O Hf Hf O Hf Hf Hf Hf O O Hf O Hf O O O O O O O O O O Hf O O O O Hf Hf Hf Hf O O O O Hf O Hf O O Hf O O O O Mo O Mo O Ba O O O O Mo O Mo Mo O O O Mo O O O O O O O Ba O", "tags": "0100111100100001010001101111000100100000111011001000101111110001101011012121122222111221122212221112111211211122221211112111212221121222222121111111111111111111111111111111", "positions_angstrom": [[7.958, 3.794, 7.856], [6.171, 8.438, 10.151], [5.118, 6.359, 5.556], [9.864, 5.05, 6.305], [2.904, 9.674, 9.843], [0.842, 2.88, 10.03], [3.849, 4.885, 10.697], [6.228, 10.03, 12.112], [9.252, 0.925, 8.007], [0.346, 1.408, 5.874], [4.695, 3.867, 11.72], [6.62, 9.999, 7.87], [1.799, 3.466, 8.818], [5.679, 4.941, 7.645], [5.818, 0.955, 5.697], [0.186, 0.958, 16.066], [1.825, 1.175, 6.552], [6.328, 8.612, 12.9], [1.164, 7.209, 6.763], [4.845, 2.131, 6.248], [5.746, 4.946, 6.012], [6.551, 3.553, 9.926], [6.449, 1.992, 12.019], [1.703, 10.051, 6.557], [0.895, 1.363, 10.606], [6.293, 7.158, 12.198], [7.867, 7.617, 14.918], [7.309, 4.41, 12.406], [5.318, 7.782, 7.886], [0.31, 5.913, 7.337], [3.46, 8.271, 6.211], [2.696, 5.619, 11.438], [8.858, 8.914, 9.036], [5.643, 9.071, 8.819], [2.972, 9.033, 11.302], [2.117, 8.838, 8.636], [7.311, 4.863, 5.547], [4.976, 3.59, 5.496], [1.847, 2.175, 7.84], [2.095, 8.552, 7.038], [9.194, 7.397, 9.637], [0.215, 2.581, 16.328], [7.661, 0.552, 10.098], [9.296, 1.217, 6.378], [9.683, 0.339, 17.153], [3.25, 3.927, 9.462], [4.357, 10.012, 9.137], [9.771, 6.56, 8.362], [7.794, 6.536, 10.003], [6.4, 3.652, 8.329], [5.002, 7.804, 6.286], [8.697, 2.614, 5.802], [1.647, 0.34, 16.077], [8.28, 0.032, 5.828], [10.262, 0.317, 10.198], [8.656, 0.587, 12.474], [5.107, 5.894, 10.212], [8.968, 10.49, 9.284], [7.282, 0.664, 11.649], [9.809, 5.175, 11.84], [6.719, 10.214, 6.233], [3.318, 1.574, 5.974], [5.481, 2.404, 7.758], [0.717, 1.449, 12.261], [9.838, 1.408, 13.161], [8.514, 4.124, 6.359], [2.32, 0.702, 10.209], [6.064, 8.851, 5.608], [6.246, 3.508, 11.504], [7.722, 8.677, 13.708], [1.253, 4.799, 8.069], [6.329, 6.883, 10.586], [6.323, 2.322, 23.681], [8.857, 9.33, 21.402], [7.787, 2.32, 25.073], [4.275, 0.975, 17.122], [7.674, 4.092, 21.581], [1.069, 5.822, 23.684], [1.07, 9.327, 23.68], [1.072, 2.325, 23.69], [9.045, 9.335, 23.483], [3.834, 7.576, 25.44], [2.728, 4.2, 20.886], [10.205, 2.056, 19.794], [1.995, 1.534, 21.24], [6.64, 4.068, 25.503], [3.797, 9.336, 23.484], [6.36, 3.901, 19.991], [10.128, 0.548, 21.862], [3.832, 4.074, 25.45], [5.21, 7.57, 23.974], [7.792, 5.819, 25.072], [10.174, 4.018, 21.868], [1.395, 7.575, 25.492], [9.048, 2.323, 23.491], [5.204, 0.572, 23.973], [3.821, 5.743, 21.322], [4.749, 0.512, 21.777], [5.303, 5.801, 19.857], [10.454, 0.575, 23.975], [4.983, 2.254, 19.887], [2.946, 9.806, 17.171], [3.671, 9.164, 21.385], [6.645, 7.57, 25.499], [0.943, 7.928, 19.802], [6.271, 0.568, 20.218], [7.792, 9.324, 25.069], [3.695, 2.545, 21.387], [7.581, 0.49, 21.727], [10.092, 9.693, 19.718], [2.542, 5.822, 25.069], [6.319, 9.322, 23.684], [2.54, 2.324, 25.078], [9.08, 4.074, 25.447], [3.749, 6.313, 15.315], [1.388, 0.572, 25.502], [9.954, 7.837, 18.169], [5.005, 7.601, 21.822], [7.732, 7.378, 21.22], [10.226, 7.669, 21.764], [9.079, 0.572, 25.448], [2.635, 7.255, 20.806], [1.804, 9.573, 20.836], [9.058, 5.655, 21.364], [6.637, 0.572, 25.498], [4.982, 9.319, 19.844], [3.83, 0.575, 25.446], [1.391, 4.076, 25.504], [10.457, 7.575, 23.971], [8.894, 2.355, 21.411], [6.232, 7.65, 19.939], [10.456, 4.072, 23.978], [8.019, 5.141, 19.436], [9.047, 5.825, 23.487], [9.084, 7.576, 25.44], [3.799, 5.82, 23.487], [2.541, 9.327, 25.068], [3.797, 2.327, 23.492], [5.204, 4.069, 23.978], [2.045, 8.482, 18.288], [6.321, 5.818, 23.688], [8.602, 9.396, 17.845], [5.108, 4.046, 21.834], [5.038, 8.757, 13.865], [10.305, 6.036, 19.7], [8.561, 6.288, 14.204], [5.904, 1.742, 17.048], [3.124, 8.972, 15.298], [8.965, 6.238, 18.262], [8.558, 8.436, 16.098], [3.502, 0.396, 13.178], [2.477, 3.029, 14.646], [9.272, 2.913, 13.431], [0.202, 4.863, 14.311], [6.148, 3.343, 17.821], [4.579, 7.764, 15.519], [7.513, 2.207, 19.905], [8.992, 4.752, 13.216], [0.89, 0.754, 20.075], [6.881, 0.451, 17.918], [10.148, 0.707, 14.556], [1.896, 4.867, 16.692], [1.238, 3.884, 15.484], [7.417, 7.33, 18.24], [1.903, 0.656, 18.664], [6.386, 7.138, 15.389], [4.659, 8.384, 17.212], [6.362, 1.819, 15.416], [9.219, 5.35, 16.858], [7.546, 9.412, 19.731], [1.403, 7.276, 12.484], [10.126, 7.585, 10.886]]}, "structure_after_r2SCAN": {"cell_angstrom": [10.5, 10.5, 31.0], "elements": "O O O O Si O Si O O O O O Si O O Si Si Si O Si Si O O O Si O Si O O Si O O O Si O O O O O Si Si O O Si O O O O O Si Si O O O O O O Si Si O Si O O O Si Si O O Si O O Si O Hf Hf O O O O O O O O O O O O Hf O O Hf Hf O O O Hf Hf O O Hf O Hf Hf O Hf Hf Hf Hf O O Hf O Hf O O O O O O O O O O Hf O O O O Hf Hf Hf Hf O O O O Hf O Hf O O Hf O O O O Mo O Mo O Ba O O O O Mo O Mo Mo O O O Mo O O O O O O O Ba O", "tags": "0100111100100001010001101111000100100000111011001000101111110001101011012121122222111221122212221112111211211122221211112111212221121222222121111111111111111111111111111111", "positions_angstrom": [[7.958, 3.794, 7.856], [6.11, 8.428, 10.177], [5.118, 6.359, 5.556], [9.864, 5.05, 6.305], [2.912, 9.646, 9.838], [0.867, 2.855, 10.051], [3.865, 4.83, 10.716], [6.288, 9.874, 12.258], [9.252, 0.925, 8.007], [0.346, 1.408, 5.874], [4.75, 3.825, 11.73], [6.62, 9.999, 7.87], [1.799, 3.466, 8.818], [5.679, 4.941, 7.645], [5.818, 0.955, 5.697], [0.284, 0.429, 16.069], [1.825, 1.175, 6.552], [6.35, 8.415, 12.962], [1.164, 7.209, 6.763], [4.845, 2.131, 6.248], [5.746, 4.946, 6.012], [6.57, 3.502, 9.927], [6.401, 1.838, 12.007], [1.703, 10.051, 6.557], [0.91, 1.336, 10.617], [6.456, 7.033, 12.141], [7.737, 7.15, 14.94], [7.428, 4.144, 12.421], [5.318, 7.782, 7.886], [0.31, 5.913, 7.337], [3.46, 8.271, 6.211], [2.716, 5.53, 11.496], [8.858, 8.914, 9.036], [5.643, 9.071, 8.819], [2.959, 8.965, 11.284], [2.117, 8.838, 8.636], [7.311, 4.863, 5.547], [4.976, 3.59, 5.496], [1.847, 2.175, 7.84], [2.095, 8.552, 7.038], [9.137, 7.373, 9.614], [0.163, 2.024, 16.427], [7.657, 0.477, 10.142], [9.296, 1.217, 6.378], [9.86, -0.435, 17.093], [3.253, 3.901, 9.471], [4.357, 10.012, 9.137], [9.771, 6.56, 8.362], [7.719, 6.508, 9.828], [6.4, 3.652, 8.329], [5.002, 7.804, 6.286], [8.697, 2.614, 5.802], [1.783, -0.1, 16.131], [8.28, 0.032, 5.828], [10.262, 0.317, 10.19], [8.668, 0.41, 12.518], [5.075, 5.869, 10.206], [8.967, 10.483, 9.28], [7.288, 0.523, 11.7], [9.98, 4.846, 11.91], [6.719, 10.214, 6.233], [3.318, 1.574, 5.974], [5.481, 2.404, 7.758], [0.73, 1.336, 12.279], [9.896, 1.149, 13.22], [8.514, 4.124, 6.359], [2.331, 0.664, 10.234], [6.064, 8.851, 5.608], [6.273, 3.374, 11.498], [7.63, 8.43, 13.957], [1.253, 4.799, 8.069], [6.314, 6.851, 10.521], [6.582, 1.168, 23.765], [9.151, 8.176, 21.469], [8.047, 1.165, 25.158], [4.439, 0.092, 17.178], [7.958, 2.967, 21.704], [1.329, 4.668, 23.768], [1.329, 8.172, 23.765], [1.332, 1.171, 23.775], [9.305, 8.181, 23.567], [4.093, 6.422, 25.524], [2.992, 3.033, 20.953], [10.497, 0.975, 19.935], [2.291, 0.344, 21.436], [6.899, 2.914, 25.587], [4.056, 8.182, 23.568], [6.659, 2.792, 20.107], [10.41, -0.607, 21.96], [4.091, 2.92, 25.535], [5.469, 6.416, 24.058], [8.052, 4.665, 25.157], [10.462, 2.897, 21.943], [1.654, 6.421, 25.577], [9.307, 1.169, 23.576], [5.463, -0.582, 24.057], [4.045, 4.604, 21.376], [5.019, -0.649, 21.865], [5.577, 4.652, 19.988], [10.713, -0.579, 24.06], [5.262, 1.099, 19.967], [2.941, 9.053, 17.074], [3.925, 8.024, 21.454], [6.904, 6.416, 25.583], [1.212, 6.865, 19.691], [6.536, -0.579, 20.312], [8.052, 8.17, 25.154], [3.977, 1.401, 21.461], [7.858, -0.691, 21.808], [10.364, 8.658, 19.769], [2.801, 4.668, 25.154], [6.579, 8.167, 23.768], [2.8, 1.169, 25.162], [9.339, 2.92, 25.531], [3.634, 5.716, 14.968], [1.647, -0.582, 25.586], [9.979, 6.849, 18.183], [5.223, 6.448, 21.917], [7.997, 6.253, 21.326], [10.488, 6.531, 21.845], [9.338, -0.582, 25.532], [2.928, 6.116, 20.685], [2.074, 8.413, 20.846], [9.39, 4.54, 21.4], [6.896, -0.582, 25.583], [5.254, 8.162, 19.938], [4.089, -0.579, 25.531], [1.651, 2.922, 25.589], [10.716, 6.421, 24.055], [9.155, 1.241, 21.51], [6.488, 6.505, 20.072], [10.715, 2.918, 24.063], [8.364, 3.965, 19.56], [9.306, 4.671, 23.571], [9.343, 6.422, 25.524], [4.059, 4.666, 23.571], [2.8, 8.173, 25.152], [4.056, 1.173, 23.576], [5.464, 2.914, 24.062], [2.068, 7.612, 18.14], [6.58, 4.664, 23.772], [8.863, 8.628, 17.92], [5.364, 2.899, 21.925], [4.953, 8.411, 13.794], [10.528, 5.043, 19.689], [8.603, 5.986, 14.188], [6.101, 0.753, 17.19], [2.928, 8.328, 15.159], [9.078, 5.212, 18.301], [8.357, 7.699, 16.307], [3.487, 0.19, 13.148], [2.317, 2.635, 14.753], [9.316, 2.615, 13.644], [0.219, 4.577, 14.45], [6.391, 2.342, 17.965], [4.438, 7.168, 15.252], [7.783, 1.067, 20.032], [9.098, 4.445, 13.255], [1.168, -0.335, 20.226], [7.067, -0.567, 18.074], [10.306, 0.281, 14.512], [1.834, 4.362, 16.864], [1.098, 3.46, 15.634], [7.434, 5.997, 18.303], [2.151, -0.32, 18.791], [6.249, 6.552, 15.156], [4.567, 7.704, 16.975], [6.614, 0.841, 15.584], [9.335, 4.383, 16.852], [7.826, 8.255, 19.776], [1.328, 7.171, 12.44], [9.961, 7.48, 10.945]]}, "run_times": ["melt and quench of 2 cells with the learned potential PET-MAD, 64 runs (172 atoms): 2,215 to 5,011 s each on 4 vCPUs (AMD EPYC, Intel Xeon).", "r²SCAN relaxation, 128 runs (172 atoms): 112 to 2,247 s each on 16 vCPUs (AMD EPYC, Intel Xeon).", "HSE06 single point, 4 runs (172 atoms): 556 to 752 s each on 16 vCPUs (AMD EPYC, Intel Xeon)."]}